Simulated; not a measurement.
{"formula": "Sr5Rh14B10", "space_group": "Fmmm", "property": "plasma frequency and Fermi velocity", "method": {"name": "r²SCAN", "program": "The DFT code and BoltzTraP2 26.3.1", "known_error": "In our tests on 28 metals, its plasma frequencies missed the measured ones by 13% in the median and were mostly too high, most of all in the magnets Fe and FeSn, at 1.7 and 2.6 times the measured."}, "notes": ["BoltzTraP2 interpolated the bands from 312 irreducible k-points. The sums over the Fermi surface are at 300 K, without spin–orbit coupling. The plasma frequency is Drude's, unscreened. All electrons are taken to have one mean free path λ, which isn't calculated. Correlations that make electrons heavier are left out."], "values": {"plasma_frequency_eV": 2.44, "rms_fermi_velocity_1e5_m_per_s": 4.24, "resistivity_times_mean_free_path_1e-16_ohm_m2": 37.8, "lowest_plasma_frequency_eV": 2.15, "highest_plasma_frequency_eV": 2.8, "resistivity_times_mean_free_path_along_best_axis_1e-16_ohm_m2": 30.0, "resistivity_times_mean_free_path_along_worst_axis_1e-16_ohm_m2": 49.9}, "structure": {"cell": {"a": 5.607, "b": 9.872, "c": 28.833}, "sites": [["Sr", "4a", 0, 0, 0], ["Sr", "8i", 0, 0, 0.1044], ["Sr", "8i", 0, 0, 0.2111], ["Rh", "8f", 0.25, 0.25, 0.25], ["Rh", "8i", 0, 0, 0.3474], ["Rh", "8i", 0, 0, 0.4495], ["Rh", "16j", 0.25, 0.25, 0.0507], ["Rh", "16j", 0.25, 0.25, 0.1515], ["B", "8h", 0, 0.3339, 0], ["B", "16m", 0, 0.1653, 0.3989], ["B", "16m", 0, 0.1659, 0.2983]], "relaxed_in": "r²SCAN", "starting_structure": "a measured one from the Crystallography Open Database"}, "ground_state": {"method": "r²SCAN", "program": "dft", "energy_above_hull_meV_per_atom": 0, "magnetic_order": "none"}, "notes_on_the_results": {"notes": ["The plasma frequency is 2.80 eV along a, 2.34 along b and 2.15 along c, with a root mean square of 2.44. On their own k-mesh, these sums have 0.18 states per eV and atom at the Fermi level.", "The resistivity times λ is 30.0 × 10⁻¹⁶ Ω m² along a, 38.3 along b and 49.9 along c, with a harmonic mean of 37.8."]}, "run_times": {"this_property": ["r²SCAN single point with band energies, 5 runs (29 atoms, 120 k-points): from 32 s (bands at 48 k-points) to 2.1 min (bands at 312 k-points) on 16 vCPUs (AMD EPYC), summing to 5.7 min.", "BoltzTraP2, band interpolation and Boltzmann transport, 3 runs (29 atoms, 8 bands): from 3 s (48 irreducible k-points) to 3 s (312 irreducible k-points) on 4 vCPUs (Intel Xeon), summing to 9 s.", "Together these used 92 vCPU-minutes."]}}